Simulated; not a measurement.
{"material": "HfO2 with W on 6.25% of the cation sites and compensating vacancies on 3.12% of the cation sites, stress-free", "wanted": "its permittivity, stiffness and piezoelectric constants", "series": ["Fluorite oxides with 2 W on cation sites and 1 cation vacancy, in a cell of 32 formula units, stress-free: the host changes", "HfO2 with 2n W on cation sites and n cation vacancies, in a cell of 32 formula units, stress-free: the number n changes"], "method": "Plane-wave PAW DFT in our DFT code, at 0 K, in a neutral periodic cell of 32 formula units, Hf29W2O64, with a smooth cutoff centred at 570 eV (510 in HSE06). Structures were searched with the learned potential PET-MAD, and relaxed on the forces of r²SCAN+rVV10. The cations are in one fixed quasi-random arrangement. Vacancies and guest anions are on the lowest sites that a search of each stress-free phase found. The search for the tetragonal phase leans against forms in which Hf and Zr lose their eighth bond, so such a form can lie lower. The cell's edges are relaxed and its angles held, but for the monoclinic one. Values in r²SCAN, PBEsol, LDA and HSE06 are each relaxed again in that functional, on its own lattice. Gaps are between the last filled and the first empty level on four k-points that include Γ, after a search for lower electronic states. Optical permittivities and Born charges are by perturbation theory, on k-points that our DFT code refines. The ions' harmonic response, the stiffness and the Berry phases are by finite differences on the k-point (¼, ¼, ¼), and in HSE06 on those four points.", "definitions": "Permittivities are relative and at fixed strain, stiffnesses are at fixed field, and piezoelectric constants are the proper ones. All are those of one domain, with no part from moving walls, hopping defects or a change of phase. Axes 1, 2 and 3 are x, y and z, which lie along or near each cell's a, b and c. In the polar phase a is the long axis, and c points along the polarisation as counted from the fluorite structure. The tetragonal phase has a cell like the fluorite's, and its fourfold axis is that of its largest shift, which is usually a. d33f is along c, with the plane across it clamped. A mean is a third of the trace. The effective polar frequency is that at which one vibration with all the Born charges' strength would give the ions' part of the permittivity. The shifts are means along axis 3, for a field or a strain along it, and linearity is tested only there. Coordinations are Hoppe's effective ones.", "known_errors": ["Mean errors of r²SCAN+rVV10 against measurements at room temperature, with marks that were set beforehand: monoclinic and polar fluorites' static permittivity, 17% on 4 values (mark 25%); bulk yttria-stabilised zirconia's static permittivity, 21% on 4 values (mark 20%) and 44% on 1 change with doping, which misses; doped tetragonal and cubic films' static permittivity, 41% on 6 values (mark 25%), which misses; yttria-stabilised zirconia's optical permittivity, 9% on 1 value (mark 10%).", "For HfO2 and its alloys alone, the sizes were off by these amounts: static permittivity −31 to +145% (8 values).", "For ZrO2 and its alloys alone, the sizes were off by these amounts: static permittivity −11 to +27% (6 values); optical permittivity +9% (1 value).", "Laboratories differ by up to about half on these permittivities. Stiffnesses, piezoelectric constants, strained films and uncompensated vacancies weren't checked against measurements.", "Against denser k-meshes, in one or two doped cells, the semilocal permittivities, stiffnesses and e33 moved by 0.2% at most, and the shears' e by under 2%, but the one k-point splits tetragonal HfO2's two equal principal values by up to 6%.", "In 16 polar cells VASP, along our DFT code's patterns of shifts, differed on average by 2.9% in the ions' part of ε33, 3.7% in e33 and 0.6% in C33.", "In 3 doped hafnias, the standard deviation between two or three quasi-random arrangements was 0 to 2% in the monoclinic phase's mean static permittivity, 1 to 5% in the polar one's, 18 to 39% in the tetragonal one's and 7 to 43% in e33.", "In 5 doped zirconias, the standard deviation between two or three quasi-random arrangements was 0 to 1% in the monoclinic phase's mean static permittivity, 1 to 10% in the polar one's, 2 to 7% in the tetragonal one's and 3 to 32% in e33."], "doubts": ["Some of these results are doubtful; see the notes after them."], "phases": {"polar orthorhombic (Pca2₁)": {"mean_static_permittivity": {"r²SCAN+rVV10": 22.4, "r²SCAN": 24.0, "PBEsol": 23.6, "LDA": 21.9, "HSE06": 23.8}, "static_permittivity_11_22_33": {"r²SCAN+rVV10": [20.2, 23.1, 23.9], "r²SCAN": [20.8, 24.4, 26.9], "PBEsol": [21.5, 24.9, 24.4], "LDA": [20.2, 23.4, 22.0], "HSE06": [20.0, 23.8, 27.4]}, "mean_optical_permittivity": {"r²SCAN+rVV10": 4.85, "r²SCAN": 4.81, "PBEsol": 5.28, "LDA": 5.31, "HSE06": 4.48}, "e33_C_per_m2": {"r²SCAN+rVV10": -1.59, "r²SCAN": -1.87, "PBEsol": -1.44, "LDA": -1.41, "HSE06": -2.13}, "e31_C_per_m2": {"r²SCAN+rVV10": -2.19, "r²SCAN": -3.24, "PBEsol": -2.02, "LDA": -1.46, "HSE06": -3.72}, "e32_C_per_m2": {"r²SCAN+rVV10": -1.62, "r²SCAN": -2.11, "PBEsol": -1.49, "LDA": -1.26, "HSE06": -2.38}, "e15_C_per_m2": {"r²SCAN+rVV10": -0.31, "r²SCAN": -0.46, "PBEsol": -0.28, "LDA": -0.17, "HSE06": -0.51}, "e24_C_per_m2": {"r²SCAN+rVV10": 0.51, "r²SCAN": 0.41, "PBEsol": 0.56, "LDA": 0.61, "HSE06": 0.24}, "d33_pm_per_V": {"r²SCAN+rVV10": -2.6, "r²SCAN": -3.1, "PBEsol": -2.4, "LDA": -2.7, "HSE06": -4.3}, "d31_pm_per_V": {"r²SCAN+rVV10": -5.1, "r²SCAN": -11.4, "PBEsol": -4.8, "LDA": -2.3, "HSE06": -17.4}, "d32_pm_per_V": {"r²SCAN+rVV10": -1.8, "r²SCAN": -2.4, "PBEsol": -1.7, "LDA": -1.5, "HSE06": -3.1}, "d15_pm_per_V": {"r²SCAN+rVV10": -3.6, "r²SCAN": -6.6, "PBEsol": -3.4, "LDA": -1.8, "HSE06": -8.4}, "d24_pm_per_V": {"r²SCAN+rVV10": 5.6, "r²SCAN": 4.2, "PBEsol": 6.6, "LDA": 6.8, "HSE06": 1.2}, "d33f_pm_per_V": {"r²SCAN+rVV10": -4.58, "r²SCAN": -5.89, "PBEsol": -4.3, "LDA": -3.96, "HSE06": -7.09}, "C11_C22_C33_GPa": {"r²SCAN+rVV10": [350, 373, 362], "r²SCAN": [285, 358, 354], "PBEsol": [339, 356, 347], "LDA": [390, 379, 364], "HSE06": [245, 353, 351]}, "C23_C13_C12_GPa": {"r²SCAN+rVV10": [119, 98, 133], "r²SCAN": [107, 71, 102], "PBEsol": [117, 99, 131], "LDA": [129, 121, 157], "HSE06": [99, 52, 83]}, "C44_C55_C66_GPa": {"r²SCAN+rVV10": [89, 90, 130], "r²SCAN": [83, 79, 121], "PBEsol": [83, 85, 122], "LDA": [90, 96, 134], "HSE06": [80, 74, 117]}, "Hill_bulk_and_shear_moduli_GPa": {"r²SCAN+rVV10": [197, 109], "r²SCAN": [168, 101], "PBEsol": [192, 103], "LDA": [216, 111], "HSE06": [148, 97]}, "gap_eV": {"r²SCAN+rVV10": 2.77, "r²SCAN": 2.76, "PBEsol": 2.41, "LDA": 2.4, "HSE06": 3.92}, "lattice_constants_A": {"r²SCAN+rVV10": [5.234, 4.998, 5.031], "r²SCAN": [5.255, 5.012, 5.049], "PBEsol": [5.231, 4.999, 5.031], "LDA": [5.182, 4.958, 4.984], "HSE06": [5.261, 5.016, 5.052]}, "what_explains_them_in_r²SCAN+rVV10": {"volume_per_cation_site_A3": 32.9, "density_g_per_cm3": 10.359, "by_element": {"W": {"coordination": 5.8, "bond_A": 1.939, "bader_charge_e": 3.13, "mean_born_charge_e": 6.69, "shift_against_O_pm_per_MV_per_cm": 0.87, "shift_against_O_pm_per_percent_of_strain": -1.17}, "Hf": {"coordination": 6.7, "bond_A": 2.127, "bader_charge_e": 2.73, "mean_born_charge_e": 5.24, "shift_against_O_pm_per_MV_per_cm": 0.75, "shift_against_O_pm_per_percent_of_strain": -1.08}, "O": {"coordination": 3.2, "bond_A": 2.107, "bader_charge_e": -1.33, "mean_born_charge_e": -2.58}}, "largest_shear_stress_that_the_held_shape_leaves_GPa": 0.6, "anions'_mean_polar_shift_A": 0.296, "vacancies'_and_guest_anions'_sites": [{"what": "cation vacancy", "bonded_sites": ["O", "O", "O", "O", "O", "O", "O"], "nearest_dopant_A": 3.5}], "effective_polar_frequency_per_cm": 303, "ions'_part_of_the_permittivity_33": {"linear": 19.1, "between fields of ±1 MV/cm": 19.1}, "with_the_ions_clamped": {"e33_C_per_m2": 0.58, "C33_GPa": 449}, "ions'_part_of_e33_C_per_m2": {"linear": -2.16, "between strains of ±0.5%": -2.17}}}, "tetragonal (P4₂/nmc)": {"mean_static_permittivity": {"r²SCAN+rVV10": 31.8, "PBEsol": 32.0, "LDA": 31.9}, "static_permittivity's_principal_values": {"r²SCAN+rVV10": [21.2, 31.2, 42.8], "PBEsol": [22.1, 32.0, 41.8], "LDA": [21.4, 30.1, 44.1]}, "mean_optical_permittivity": {"r²SCAN+rVV10": 4.76, "PBEsol": 5.18, "LDA": 5.22}, "gap_eV": {"r²SCAN+rVV10": 3.2, "PBEsol": 2.83, "LDA": 2.8}, "lattice_constants_A": {"r²SCAN+rVV10": [5.214, 5.053, 5.064], "PBEsol": [5.206, 5.053, 5.066], "LDA": [5.148, 5.012, 5.026]}, "share_of_Hf_and_Zr_with_eight_bonds_of_those_that_vacancies_allow": {"r²SCAN+rVV10": 0.38, "PBEsol": 0.41, "LDA": 0.41}, "no_value": {"r²SCAN+rVV10": "It's unstable against some strain, so nothing that rests on its stiffness is given.", "r²SCAN": "It distorted past our own limits for counting it as that phase. It ended 0.35 Å rms from the pure tetragonal phase, with 1 atom over 0.7 Å from its sites, and 45% of the way to the polar phase.", "HSE06": "It distorted past our own limits for counting it as that phase. It ended 0.34 Å rms from the pure tetragonal phase, with 1 atom over 0.7 Å from its sites, and 43% of the way to the polar phase."}, "what_explains_them_in_r²SCAN+rVV10": {"volume_per_cation_site_A3": 33.36, "density_g_per_cm3": 10.217, "by_element": {"W": {"coordination": 5.0, "bond_A": 1.87, "bader_charge_e": 3.13, "mean_born_charge_e": 6.5, "shift_against_O_pm_per_MV_per_cm": 0.87}, "Hf": {"coordination": 6.5, "bond_A": 2.123, "bader_charge_e": 2.73, "mean_born_charge_e": 5.25, "shift_against_O_pm_per_MV_per_cm": 1.1}, "O": {"coordination": 3.0, "bond_A": 2.095, "bader_charge_e": -1.34, "mean_born_charge_e": -2.58}}, "largest_shear_stress_that_the_held_shape_leaves_GPa": 0.2, "anions'_mean_tetragonal_shift_along_a_b_c_A": [0.32, 0.01, 0.07], "vacancies'_and_guest_anions'_sites": [{"what": "cation vacancy", "bonded_sites": ["O", "O", "O", "O", "O", "O", "O", "O"], "nearest_dopant_A": 3.6}], "effective_polar_frequency_per_cm": 242, "ions'_part_of_the_permittivity_33": {"linear": 26.3, "between fields of ±1 MV/cm": 26.5}}}, "monoclinic (P2₁/c)": {"mean_static_permittivity": {"r²SCAN+rVV10": 18.1, "r²SCAN": 18.5, "PBEsol": 19.1, "LDA": 18.2, "HSE06": 17.8}, "static_permittivity's_principal_values": {"r²SCAN+rVV10": [15.5, 19.0, 19.8], "r²SCAN": [15.9, 19.3, 20.2], "PBEsol": [16.3, 19.9, 21.0], "LDA": [15.4, 19.1, 20.1], "HSE06": [15.7, 18.5, 19.3]}, "mean_optical_permittivity": {"r²SCAN+rVV10": 4.7, "r²SCAN": 4.66, "PBEsol": 5.09, "LDA": 5.13, "HSE06": 4.34}, "Hill_bulk_and_shear_moduli_GPa": {"r²SCAN+rVV10": [179, 99]}, "gap_eV": {"r²SCAN+rVV10": 2.77, "r²SCAN": 2.79, "PBEsol": 2.42, "LDA": 2.39, "HSE06": 3.96}, "lattice_constants_A": {"r²SCAN+rVV10": [5.227, 5.078, 5.177], "r²SCAN": [5.264, 5.104, 5.176], "PBEsol": [5.241, 5.087, 5.17], "LDA": [5.184, 5.039, 5.135], "HSE06": [5.274, 5.119, 5.168]}, "what_explains_them_in_r²SCAN+rVV10": {"angles_deg": [90.0, 90.0, 99.3], "volume_per_cation_site_A3": 33.91, "density_g_per_cm3": 10.05, "by_element": {"W": {"coordination": 5.4, "bond_A": 1.931, "bader_charge_e": 3.12, "mean_born_charge_e": 6.51, "shift_against_O_pm_per_MV_per_cm": 0.52}, "Hf": {"coordination": 6.7, "bond_A": 2.123, "bader_charge_e": 2.72, "mean_born_charge_e": 5.18, "shift_against_O_pm_per_MV_per_cm": 0.51}, "O": {"coordination": 3.3, "bond_A": 2.107, "bader_charge_e": -1.33, "mean_born_charge_e": -2.55}}, "vacancies'_and_guest_anions'_sites": [{"what": "cation vacancy", "bonded_sites": ["O", "O", "O", "O", "O", "O", "O"], "nearest_dopant_A": 3.3}], "effective_polar_frequency_per_cm": 342, "ions'_part_of_the_permittivity_33": {"linear": 14.1, "between fields of ±1 MV/cm": 14.1}}}}, "changes": {"from": "HfO2, stress-free", "the polar phase's mean static permittivity": {"r²SCAN+rVV10": 1.5, "r²SCAN": 2.4, "PBEsol": 1.3, "LDA": 0.8, "HSE06": 3.0, "methods_agree_on_the_sign": "yes"}, "the polar phase's e33, in C/m²": {"r²SCAN+rVV10": -0.19, "r²SCAN": -0.6, "PBEsol": -0.1, "LDA": 0.06, "HSE06": -0.83, "methods_agree_on_the_sign": "no"}, "the polar phase's d33 with its plane clamped, in pm/V": {"r²SCAN+rVV10": -1.16, "r²SCAN": -2.79, "PBEsol": -0.88, "LDA": -0.32, "HSE06": -3.98, "methods_agree_on_the_sign": "yes"}, "the tetragonal phase's mean static permittivity": {"r²SCAN+rVV10": -47.8, "PBEsol": -53.4, "LDA": -24.3, "methods_agree_on_the_sign": "yes"}, "the monoclinic phase's mean static permittivity": {"r²SCAN+rVV10": 0.8, "r²SCAN": 0.9, "PBEsol": 0.9, "LDA": 0.7, "HSE06": 0.8, "methods_agree_on_the_sign": "yes"}}, "r²SCAN+rVV10_structure_of_the_polar_phase": {"cell_A": [[10.467, 0.0, 0.0], [0.0, 9.996, 0.0], [0.0, 0.0, 10.063]], "fractional_positions": {"W": "0.9779 0.9973 0.9923; 0.7715 0.4835 0.7524", "Hf": "0.9832 0.9971 0.4929; 0.0136 0.7591 0.7451; 0.0193 0.7560 0.2491; 0.9899 0.4817 0.9997; 0.9878 0.4850 0.5129; 0.0205 0.2566 0.2666; 0.7645 0.9893 0.7476; 0.7641 0.9920 0.2499; 0.7355 0.7541 0.0014; 0.7352 0.7593 0.4996; 0.7718 0.4908 0.2532; 0.7324 0.2587 0.0032; 0.7367 0.2622 0.5058; 0.4842 0.9893 0.9968; 0.4830 0.9946 0.4989; 0.5092 0.7584 0.7443; 0.5168 0.7582 0.2505; 0.4831 0.4906 0.0013; 0.4811 0.4952 0.4994; 0.5164 0.2587 0.7506; 0.5170 0.2613 0.2529; 0.2639 0.9991 0.7491; 0.2687 0.9925 0.2449; 0.2326 0.7568 0.9983; 0.2323 0.7628 0.4991; 0.2628 0.4892 0.7515; 0.2651 0.4886 0.2482; 0.2333 0.2582 0.9900; 0.2300 0.2649 0.5027", "O": "0.8626 0.8455 0.8709; 0.8806 0.8571 0.6226; 0.8663 0.8533 0.3695; 0.8932 0.8616 0.1133; 0.9308 0.5824 0.8087; 0.8142 0.5914 0.5837; 0.9341 0.5900 0.3266; 0.8217 0.5910 0.0757; 0.8497 0.3768 0.8838; 0.8688 0.3646 0.6356; 0.8717 0.3546 0.3820; 0.8853 0.3434 0.1279; 0.9344 0.0766 0.8392; 0.8161 0.0899 0.5701; 0.9328 0.0814 0.3043; 0.8161 0.0803 0.0595; 0.6159 0.8822 0.8723; 0.6319 0.8973 0.6237; 0.6179 0.8961 0.3748; 0.6378 0.8913 0.1231; 0.6895 0.6410 0.8101; 0.5657 0.6652 0.5649; 0.6847 0.6593 0.3194; 0.5683 0.6593 0.0664; 0.6206 0.3972 0.8724; 0.6366 0.4065 0.6339; 0.6200 0.3961 0.3801; 0.6344 0.3960 0.1264; 0.6884 0.1608 0.8196; 0.5664 0.1677 0.5669; 0.6886 0.1635 0.3182; 0.5687 0.1589 0.0698; 0.3614 0.8578 0.8734; 0.3823 0.8574 0.6228; 0.3689 0.8560 0.3741; 0.3865 0.8525 0.1227; 0.4344 0.5908 0.8209; 0.3182 0.5961 0.5669; 0.4346 0.5877 0.3155; 0.3156 0.5876 0.0669; 0.3749 0.3503 0.8764; 0.3863 0.3596 0.6277; 0.3680 0.3559 0.3769; 0.3846 0.3552 0.1262; 0.4432 0.0843 0.8132; 0.3144 0.0929 0.5677; 0.4389 0.0886 0.3172; 0.3195 0.0872 0.0634; 0.1031 0.8966 0.8831; 0.1282 0.9038 0.6264; 0.1183 0.8980 0.3724; 0.1351 0.8927 0.1225; 0.1831 0.6703 0.8110; 0.0632 0.6664 0.5641; 0.1871 0.6644 0.3148; 0.0670 0.6545 0.0687; 0.1350 0.4153 0.8872; 0.1384 0.4052 0.6211; 0.1205 0.4053 0.3752; 0.1286 0.3807 0.1288; 0.1930 0.1594 0.8230; 0.0571 0.1768 0.5061; 0.1959 0.1684 0.2996; 0.0609 0.1384 0.0647"}}, "notes_on_the_results": {"doubts": ["In every method the tetragonal cell has distorted with the cell's own period, and only 38 to 41% of the Hf and Zr that could have eight bonds keep them. That can halve its permittivity.", "In r²SCAN+rVV10 the tetragonal cell would deform if it were wholly free, so its permittivity is only that of a held cell. The other methods weren't tested for that."]}, "run_times": ["one phase's search with PET-MAD, and its r²SCAN+rVV10 relaxations in our DFT code, 6 runs (95 atoms): 601 to 2,821 s each on 8 vCPUs (AMD EPYC).", "r²SCAN+rVV10 relaxations and responses to fields and strains, for 3 phases, in our DFT code (95 atoms): 4,387 s on 16 vCPUs (AMD EPYC).", "the phases relaxed again in r²SCAN, in our DFT code, with steps from PET-MAD (95 atoms): 324 s on 8 vCPUs (AMD EPYC).", "r²SCAN relaxations and responses to fields and strains, for 2 phases, in our DFT code (95 atoms): 1,903 s on 16 vCPUs (AMD EPYC).", "the phases relaxed again in PBEsol, in our DFT code, with steps from PET-MAD (95 atoms): 215 s on 8 vCPUs (AMD EPYC).", "PBEsol relaxations and responses to fields and strains, for 3 phases, in our DFT code (95 atoms): 1,529 s on 16 vCPUs (AMD EPYC).", "the phases relaxed again in LDA, in our DFT code, with steps from PET-MAD (95 atoms): 264 s on 8 vCPUs (AMD EPYC).", "LDA relaxations and responses to fields and strains, for 3 phases, in our DFT code (95 atoms): 1,545 s on 16 vCPUs (AMD EPYC).", "HSE06 relaxations and responses to fields and strains, for 3 phases, in our DFT code (95 atoms): 519 s on one H200."]}